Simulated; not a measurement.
{"series": "TaBr* → Ta* + Br*, on the clean faces of conductors", "what_changes": "the face", "about": "These values are gathered from the members' own records, and the series may have further members that aren't given here. A pair of members is compared in the methods that have both. The methods disagree on it if two put it in opposite orders, each by more than any stated margin, and it's otherwise too close to tell if one is within that margin. Signs are counted likewise. A percentage is null where the mean size is within the margin. Agreement between methods doesn't show that they're right.", "quantities": [{"quantity": "the reaction's energy, in eV", "methods_and_checks": ["Plane-wave PAW DFT. rev-vdW-DF2 made the structures and vibrations, from starts that learned potentials proposed, and r²SCAN+rVV10, optB88-vdW and RPBE are single points on those structures. optB88-vdW is close kin to rev-vdW-DF2, so their agreement shows little, and RPBE has no dispersion, so it binds large fragments too weakly. A star marks what is adsorbed. Each fragment is alone in its cell on a clean face, where a film that grows is crowded and rough. Energies are electronic, with no zero-point energy unless they say so. Against 9 binding energies of H, O and small molecules on Ru, Rh and Ir, derived from measurements, the mean absolute error was 0.33 eV (29% of the mean size) in rev-vdW-DF2, 0.49 (43%) in r²SCAN+rVV10, 0.33 (29%) in optB88-vdW and 0.29 (25%) in RPBE. In rev-vdW-DF2, all of them were too strong. RPBE's error is mostly that of NH₃ and two alkanes, which it binds too weakly or not at all. In rev-vdW-DF2, 7 differences between them of over 0.2 eV (0.61 on average) were 25% off, and 100% had the right sign. So rev-vdW-DF2 missed our pass mark (0.2 eV and 25%, with differences under 50% off and 85% right in sign). Trends between faces are barely tested. No measured case had a halogen, a precursor or a large ligand, or was on Mo or a compound. In all 26 whole reactions that were checked against tabulated enthalpies (of metal halides, carbonyls and RuO₄), all four methods put the way from the gaseous precursor to the film too far uphill, by a mean 1.6 to 1.9 eV a molecule (47% to 57% of the mean size). Their spread doesn't show this error, and how it's shared among the steps is unknown."], "members": [{"member": "Al₃Ta(110)", "rev-vdW-DF2": 0.7, "r²SCAN+rVV10": 0.97, "optB88-vdW": 0.71, "RPBE": 0.83}, {"member": "TaSi₂(10-12)", "rev-vdW-DF2": 1.18, "r²SCAN+rVV10": 1.25, "optB88-vdW": 1.23, "RPBE": 1.39}, {"member": "ε-TaN(10-11)", "rev-vdW-DF2": 0.4, "r²SCAN+rVV10": 0.46, "optB88-vdW": 0.4, "RPBE": 0.69}], "agreement": {"margin": 0.05, "all methods but RPBE": {"on_each_member's_sign": {"agree": 3, "disagree": 0}, "on_each_pair's_order": {"agree": 3, "disagree": 0}}, "all methods": {"on_each_member's_sign": {"agree": 3, "disagree": 0}, "on_each_pair's_order": {"agree": 3, "disagree": 0}}, "r²SCAN+rVV10 against rev-vdW-DF2": {"on_each_member's_sign": {"agree": 3, "disagree": 0}, "on_each_pair's_order": {"agree": 3, "disagree": 0}, "mean_difference": 0.133, "mean_absolute_difference_as_percent_of_the_mean_size": 17.5, "mean_absolute_difference_in_changes_between_members_as_percent_of_their_mean_size": 26.9}, "optB88-vdW against rev-vdW-DF2": {"on_each_member's_sign": {"agree": 3, "disagree": 0}, "on_each_pair's_order": {"agree": 3, "disagree": 0}, "mean_difference": 0.02, "mean_absolute_difference_as_percent_of_the_mean_size": 2.6, "mean_absolute_difference_in_changes_between_members_as_percent_of_their_mean_size": 6.4}, "RPBE against rev-vdW-DF2": {"on_each_member's_sign": {"agree": 3, "disagree": 0}, "on_each_pair's_order": {"agree": 3, "disagree": 0}, "mean_difference": 0.21, "mean_absolute_difference_as_percent_of_the_mean_size": 27.6, "mean_absolute_difference_in_changes_between_members_as_percent_of_their_mean_size": 20.5}}}, {"quantity": "the barrier, as the rise from the reactants to the highest of them, the top and the products, in eV", "methods_and_checks": ["Plane-wave PAW DFT. rev-vdW-DF2 made the structures and vibrations, from starts that learned potentials proposed, and r²SCAN+rVV10, optB88-vdW and RPBE are single points on those structures. optB88-vdW is close kin to rev-vdW-DF2, so their agreement shows little, and RPBE has no dispersion, so it binds large fragments too weakly. A star marks what is adsorbed. Each fragment is alone in its cell on a clean face, where a film that grows is crowded and rough. Energies are electronic, with no zero-point energy unless they say so. Against 15 barriers of small molecules on Ru, Rh, Ir and NiAl, derived from measurements (three are those of functionals that match molecular beams, one of them RPBE), the mean absolute error was 0.41 eV (46% of the mean size) in rev-vdW-DF2, 0.50 (55%) in r²SCAN+rVV10, 0.35 (39%) in optB88-vdW and 0.16 (18%) in RPBE. On average rev-vdW-DF2 put the 7 from the gas 0.56 eV (77%) too low, the 5 splittings on the surface 0.29 eV (31%) too low and the 3 recombinations 0.28 eV (22%) too high. In rev-vdW-DF2, 29 differences between them of over 0.2 eV (0.87 on average) were 58% off, and 86% had the right sign. So rev-vdW-DF2 missed our pass mark (0.2 eV and 25%, with differences under 50% off and 85% right in sign). RPBE met it. Trends between faces are barely tested. No measured case had a halogen, a precursor or a large ligand, or was on Mo or a silicide. In all 26 whole reactions that were checked against tabulated enthalpies (of metal halides, carbonyls and RuO₄), all four methods put the way from the gaseous precursor to the film too far uphill, by a mean 1.6 to 1.9 eV a molecule (47% to 57% of the mean size). Their spread doesn't show this error, and how it's shared among the steps is unknown."], "members": [{"member": "Al₃Ta(110)", "rev-vdW-DF2": 0.88, "r²SCAN+rVV10": 1.14, "optB88-vdW": 0.86, "RPBE": 0.98}, {"member": "TaSi₂(10-12)", "rev-vdW-DF2": 1.41, "r²SCAN+rVV10": 1.53, "optB88-vdW": 1.43, "RPBE": 1.61}, {"member": "ε-TaN(10-11)", "rev-vdW-DF2": 0.56, "r²SCAN+rVV10": 0.61, "optB88-vdW": 0.55, "RPBE": 0.77}], "agreement": {"margin": 0.05, "all methods but RPBE": {"on_each_member's_sign": {"agree": 3, "disagree": 0}, "on_each_pair's_order": {"agree": 3, "disagree": 0}}, "all methods": {"on_each_member's_sign": {"agree": 3, "disagree": 0}, "on_each_pair's_order": {"agree": 3, "disagree": 0}}, "r²SCAN+rVV10 against rev-vdW-DF2": {"on_each_member's_sign": {"agree": 3, "disagree": 0}, "on_each_pair's_order": {"agree": 3, "disagree": 0}, "mean_difference": 0.143, "mean_absolute_difference_as_percent_of_the_mean_size": 15.1, "mean_absolute_difference_in_changes_between_members_as_percent_of_their_mean_size": 24.7}, "optB88-vdW against rev-vdW-DF2": {"on_each_member's_sign": {"agree": 3, "disagree": 0}, "on_each_pair's_order": {"agree": 3, "disagree": 0}, "mean_difference": -0.00333, "mean_absolute_difference_as_percent_of_the_mean_size": 1.8, "mean_absolute_difference_in_changes_between_members_as_percent_of_their_mean_size": 4.7}, "RPBE against rev-vdW-DF2": {"on_each_member's_sign": {"agree": 3, "disagree": 0}, "on_each_pair's_order": {"agree": 3, "disagree": 0}, "mean_difference": 0.17, "mean_absolute_difference_as_percent_of_the_mean_size": 17.9, "mean_absolute_difference_in_changes_between_members_as_percent_of_their_mean_size": 12.9}}}]}